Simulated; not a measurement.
{"formula": "Li2CaLuF8", "space_group": "I-4", "property": "plasma frequency and Fermi velocity", "method": {"name": "r²SCAN", "program": "The DFT code and BoltzTraP2 26.3.1", "known_error": "In our tests on 28 metals, its plasma frequencies missed the measured ones by 13% in the median and were mostly too high, most of all in the magnets Fe and FeSn, at 1.7 and 2.6 times the measured."}, "notes": ["BoltzTraP2 interpolated the bands from 534 irreducible k-points. The sums over the Fermi surface are at 300 K, without spin–orbit coupling. The plasma frequency is Drude's, unscreened. All electrons are taken to have one mean free path λ, which isn't calculated. Correlations that make electrons heavier are left out.", "These are the figures of the magnetic order that is given, and can change much with that order.", "The remaining notes are on the crystal's structure and ground state.", "Without a U, r²SCAN can turn an insulating oxide or halide with moments into a metal.", "r²SCAN can give a metal moments that are too large, or that the real one lacks, and can choose the wrong order."], "values": {"plasma_frequency_eV": 0.78, "rms_fermi_velocity_1e5_m_per_s": 0.58, "resistivity_times_mean_free_path_1e-16_ohm_m2": 49.4, "lowest_plasma_frequency_eV": 0.64, "highest_plasma_frequency_eV": 0.84, "resistivity_times_mean_free_path_along_best_axis_1e-16_ohm_m2": 42.1, "resistivity_times_mean_free_path_along_worst_axis_1e-16_ohm_m2": 75.6, "spin_polarisation_of_current_percent": -100}, "structure": {"cell": {"a": 5.129, "c": 10.734}, "sites": [["Li", "2a", 0, 0, 0], ["Li", "2c", 0, 0.5, 0.25], ["Ca", "2b", 0, 0, 0.5], ["Lu", "2d", 0, 0.5, 0.75], ["F", "8g", 0.1498, 0.2781, 0.913], ["F", "8g", 0.1711, 0.7799, 0.3263]], "relaxed_in": "r²SCAN", "starting_structure": "a calculated one from the Alexandria database"}, "ground_state": {"method": "r²SCAN", "program": "dft", "energy_above_hull_meV_per_atom": 67, "magnetic_order": "ferromagnetic", "kind_of_order_is_decided_in_this_method": false}, "notes_on_the_results": {"notes": ["The plasma frequency is 0.84 eV in the ab plane and 0.64 along c, with a root mean square of 0.78.", "The resistivity times λ is 42.1 × 10⁻¹⁶ Ω m² in the ab plane and 75.6 along c, with a harmonic mean of 49.4.", "The mean plasma frequency is 0.00 eV for the majority spin and 0.78 eV for the minority spin, which add in squares. In these sums the two spins have 0.00 and 0.81 states per eV and atom. With one relaxation time, the current's spin polarisation is 100%, in favour of the minority spin.", "The remaining notes are on the crystal's structure and ground state.", "The ground state's Fermi level lies about 0.1 eV below a gap of about 8.7 eV, with 1 hole between them for every 12 atoms."]}, "run_times": {"this_property": ["r²SCAN single point with band energies, 5 runs (12 atoms, 600 k-points, spin-polarised): from 31 s (bands at 92 k-points) to 70 s (bands at 320 k-points) on 16 vCPUs (Intel Xeon), summing to 4.4 min.", "BoltzTraP2, band interpolation and Boltzmann transport, 3 runs (12 atoms, 15 bands): from 9 s (231 irreducible k-points) to 10 s (534 irreducible k-points) on 4 vCPUs (Intel Xeon), summing to 29 s.", "Together these used 73 vCPU-minutes."]}}